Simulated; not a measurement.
{"formula": "SrSc2O4", "space_group": "Fd-3m", "property": "elastic stiffness", "method": {"name": "r²SCAN, from the stresses under strains of about 1% with the atoms relaxed, at 0 K", "program": "dft", "known_error": "In our tests of r²SCAN on semiconductors and insulators without moments, the bulk modulus was typically 6% from the measured one (167 crystals), and the shear modulus 4%, mostly too high (57)."}, "notes": ["The constants are the independent ones, in Voigt's notation.", "The first three moduli are a polycrystal's, as Hill's means of Reuss's and Voigt's bounds, and they give the sound speeds and the Debye temperature. The hydrostatic bulk modulus is a single crystal's, in the limit of zero pressure. The minimum conductivity is Cahill's estimate of what vibrations alone would carry in the same solid fully disordered, at high temperature, and isn't the crystal's.", "An elastically stable crystal can still have unstable vibrations.", "The remaining notes are on the crystal's structure and ground state.", "The gap in r²SCAN is typically 20 to 30% too narrow, by our tests."], "caution": "Some of these results are doubtful; see the notes after them.", "values": {"bulk_modulus_GPa": 138, "shear_modulus_GPa": 40.1, "young_modulus_GPa": 110, "poisson_ratio": 0.37, "elastically_stable": true, "elastic_constants_GPa": {"C11": 163, "C12": 126, "C44": 66.1}, "density_g_per_cm3": 4.05, "hydrostatic_bulk_modulus_GPa": 138, "bulk_modulus_bounds_GPa": [138, 138], "shear_modulus_bounds_GPa": [32.9, 47.2], "universal_anisotropy_index": 2.2, "bulk_over_shear_modulus": 3.45, "young_moduli_along_x_y_z_GPa": [54.0, 54.0, 54.0], "linear_compressibilities_along_x_y_z_per_TPa": [2.41, 2.41, 2.41], "longitudinal_sound_speed_km_per_s": 6.88, "transverse_sound_speed_km_per_s": 3.15, "mean_sound_speed_km_per_s": 3.55, "debye_temperature_K": 436, "minimum_lattice_thermal_conductivity_W_per_m_K": 1.3}, "measured": ["Measured on SrSc2O4 (Pnma): density 4.59 g/cm³."], "structure": {"origin_choice": 2, "cell": {"a": 9.255}, "sites": [["Sr", "8a", 0.125, 0.125, 0.125], ["Sc", "16d", 0.5, 0.5, 0.5], ["O", "32e", 0.2701, 0.2701, 0.2701]], "relaxed_in": "r²SCAN", "starting_structure": "a calculated one from the Materials Project"}, "ground_state": {"method": "r²SCAN", "program": "dft", "energy_above_hull_meV_per_atom": 63, "magnetic_order": "none"}, "notes_on_the_results": {"notes": ["The crystal is so anisotropic that its polycrystal's shear modulus, and what follows from that, is only a rough guide.", "The remaining notes are on the crystal's structure and ground state.", "The crystal lies 63 meV per atom above another structure of this formula, one from the Materials Project in space group Pnma."]}, "run_times": {"this_property": ["r²SCAN relaxation in a fixed cell for the elastic constants, 2 runs (14 atoms, 5×5×5 k-mesh, 4 steps): 9 to 10 s each on 16 vCPUs (AMD EPYC).", "r²SCAN relaxation in a fixed cell for the elastic constants (14 atoms, 5×5×5 k-mesh, 1 step): 9 s on 4 vCPUs (AMD EPYC).", "Together these used 5.7 vCPU-minutes."]}}